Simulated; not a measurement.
{"formula": "DyCuGe", "space_group": "P6_3mc", "property": "relaxed structure and ground state", "method": {"name": "r²SCAN+rVV10", "program": "our DFT code", "in_general": "The crystal is relaxed with density functional theory in our DFT code, a plane-wave PAW code, using r²SCAN+rVV10, with spin. That is r²SCAN, a meta-GGA functional, with the nonlocal rVV10 term for dispersion forces. DFT starts from a learned potential's guess (PET-MAD or PET-OMat) where that lies near the starting structure, and from the starting structure too where the guess goes far. A few collinear magnetic orders are tried wherever a moment survives, and the relaxation keeps the starting symmetry unless such an order lowers it. All this is at 0 K, for perfectly ordered crystals, without zero-point energy, spin–orbit coupling or a Hubbard U.", "caveats": ["Holding 4f in the core leaves false steps in formation energy. Beyond La's own error against measurement, our sesquioxides in plain r²SCAN are bound too weakly by 0.4 eV for each Pr, 0.25 for Nd and 0.1 for Sm, and too strongly by up to 0.1 for Tb to Er and 0.2 for Tm.", "The steps are smaller in alloys. The energy above competing phases mostly cancels these steps. A frozen 4f shell overstates the lanthanides' contraction. In our r²SCAN tests against measured cells, insulators' volumes were typically 2% too large with Pr or Nd and 1 to 2% too small with Dy to Tm, against 0.5% too large with Y, La or Lu.", "Our PAW files hold the 4f electrons of Dy in the core, as those of a trivalent ion, so its 4f moments and levels are left out unless a method treats that shell by name."]}, "notes": ["Dy is calculated as trivalent, with its 4f electrons held in the core, so their moment and levels are left out. Its PAW file is pslibrary's, regenerated by Quantum ESPRESSO 7.5's atomic code with an added f projector that was set by agreement with VASP.", "Holding 4f in the core leaves false steps in formation energy. Beyond La's own error against measurement, our sesquioxides in plain r²SCAN are bound too weakly by 0.4 eV for each Pr, 0.25 for Nd and 0.1 for Sm, and too strongly by up to 0.1 for Tb to Er and 0.2 for Tm. Gd's and Lu's, with 4f in the valence, are 0.15 and 0.2 too weak on that scale. The steps are smaller in alloys. The energy above competing phases mostly cancels these steps. A frozen 4f shell overstates the lanthanides' contraction. In our r²SCAN tests against measured cells, insulators' volumes were typically 2% too large with Pr or Nd and 1 to 2% too small with Dy to Tm, against 0.5% too large with Y, La or Lu."], "values": {"volume_Å3_per_atom": 18.42, "density_g_per_cm3": 8.97, "band_gap_eV": 0.0, "magnetic_order_without_4f_moments": "none"}, "structure": {"cell": {"a": 4.207, "c": 7.211}, "sites": [["Dy", "2a", 0, 0, 0], ["Cu", "2b", "1/3", "2/3", 0.2188], ["Ge", "2b", "1/3", "2/3", 0.773]], "relaxed_in": "r²SCAN+rVV10", "starting_structure": "a calculated one from the Materials Project", "before_relaxation": {"space_group": "P6_3mc", "cell": {"a": 4.232, "c": 7.203}, "sites": [["Dy", "2a", 0, 0, 0], ["Cu", "2b", "1/3", "2/3", 0.2139], ["Ge", "2b", "1/3", "2/3", 0.7758]]}}, "notes_on_the_results": {"notes": ["Relaxed DyCuGe: space group P6_3mc, 6 atoms in the primitive cell, 18.42 Å³ per atom, 8.97 g/cm³", "Neighbours: Dy has 6 Cu (3 at 2.90 and 3 at 3.16 Å), 6 Ge (3 at 2.93 and 3 at 3.13 Å) and 2 Dy at 3.61 Å. Cu has 3 Ge at 2.46 Å and 6 Dy (3 at 2.90 and 3 at 3.16 Å). Ge has 3 Cu at 2.46 Å and 6 Dy (3 at 2.93 and 3 at 3.13 Å).", "Formation energy: −0.792 eV per atom, from hcp Dy (space group P6_3/mmc; taken without spin, though weak 5d moments would lower it by about 20 meV per atom), fcc Cu (space group Fm-3m) and Ge (space group Fd-3m).", "Magnetism: no moments. No lower state came from starting with parallel spins. Dy's 4f moment is left out, since its 4f electrons are held in the core.", "Band gap (r²SCAN+rVV10): none, so it is a metal. Its electrons could fill whole bands, but these overlap the next by at least 1.03 eV. The density of states at the Fermi level, averaged over about 0.1 eV, is 0.14 per eV per atom."]}, "run_times": {"this_calculation": ["The learned potential PET-OMat, first guess at the structure, which DFT may not use (6 atoms): 9 s on 4 vCPUs (Intel Xeon).", "Our DFT code, r²SCAN+rVV10 single point, 5 runs (6 atoms): from 13 s (405 k-points, spin-polarised, light settings) to 27 s (1,008 k-points) on 4 vCPUs (Intel Xeon), summing to 1.7 min.", "Our DFT code, r²SCAN+rVV10 relaxation (6 atoms, 405 k-points, 7 steps): 24 s on 4 vCPUs (Intel Xeon).", "Our DFT code, r²SCAN+rVV10 single point with band energies (6 atoms, 600 k-points, bands at 168 k-points): 35 s on 4 vCPUs (Intel Xeon).", "Together these used 11 vCPU-minutes."]}}